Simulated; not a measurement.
{"formula": "Y2NiRhGa4", "space_group": "Amm2", "property": "relaxed structure and formation energy", "method": {"name": "r²SCAN", "program": "dft", "known_error": "On alloys and other crystals with few anions or none in our tests, it missed measured formation enthalpies by 0.05 eV per atom and volumes by 1.5% on average. Its competing phases and elements may have used any of our builds. Put on one zero, their energies agreed within 0.13 meV per atom in nine of ten, but about one magnetic run in fifty ended in another state."}, "notes": ["A learned potential took the relaxation's first steps, and DFT finished it. No distortion of lower symmetry was looked for, except any that an order of spins or orbitals brings, so the crystal may be unstable against one.", "The hull is built from a list of measured and predicted phases of these elements, in the same method. Most of those were relaxed by a learned potential and then loosely by DFT, which in a few left the potential's cell as it was.", "In our tests the cohesive energies of 22 transition metals missed by 0.4 eV per atom on average, and a compound carries its elements' errors in proportion.", "The states at the Fermi level are averaged over about 0.1 eV.", "A label such as Y1 counts that element's sites, in the structure's order.", "The formation energy is relative to hcp Y (ferromagnetic in r²SCAN, unlike the real metal; the moments lower that metal by about 40 meV per Y atom), ferromagnetic fcc Ni, fcc Rh and α-Ga.", "Our list of phases has no other structure of this formula, so none was compared."], "values": {"formation_energy_eV_per_atom": -0.773, "energy_above_hull_meV_per_atom": 18, "cohesive_energy_eV_per_atom": 4.48, "band_gap_eV": 0.0, "states_at_fermi_level_per_eV_per_atom": 0.51, "unenhanced_sommerfeld_coefficient_mJ_per_K2_per_mol_of_atoms": 1.21, "density_g_per_cm3": 7.26, "volume_Å3_per_atom": 17.69, "magnetic_order": "none", "dimensions_of_bonding": 3, "is_polar": true, "nearest_neighbours_Å": {"Ni–Ga": 2.48, "Rh–Ga": 2.57, "Y–Ni": 2.86, "Y–Rh": 2.87}, "neighbours": {"Y1": "3 Ni (1 at 2.86 and 2 at 3.03 Å), 10 Ga (4 at 2.98, 2 at 3.15 and 4 at 3.27 Å), 2 Rh at 3.64 Å and 2 Y at 3.67 Å", "Y2": "3 Rh (1 at 2.87 and 2 at 3.03 Å), 10 Ga (4 at 3.03, 2 at 3.17 and 4 at 3.32 Å), 2 Ni at 3.64 Å and 2 Y at 3.67 Å", "Ni": "6 Ga (2 at 2.48 and 4 at 2.52 Å) and 3 Y (1 at 2.86 and 2 at 3.03 Å)", "Rh": "6 Ga at 2.57 Å and 3 Y (1 at 2.87 and 2 at 3.03 Å)", "Ga1": "2 Ni at 2.52 Å, 4 Ga (1 at 2.53, 1 at 3.01 and 2 at 3.08 Å), 1 Rh at 2.57 Å and 5 Y (2 at 3.03, 1 at 3.15 and 2 at 3.27 Å)", "Ga2": "1 Ni at 2.48 Å, 2 Rh at 2.57 Å, 4 Ga (1 at 2.72, 1 at 3.01 and 2 at 3.08 Å) and 5 Y (2 at 2.98, 1 at 3.17 and 2 at 3.32 Å)"}, "lowest_mixture_of_other_formulas": [{"formula": "YNiGa2", "space_group": "Cmmm", "share_of_atoms": 0.5, "formation_energy_eV_per_atom": -0.708, "structure_is_by_analogy": true}, {"formula": "Y2Rh3Ga5", "space_group": "Ibam", "share_of_atoms": 0.312, "formation_energy_eV_per_atom": -0.876, "structure_is_from": "OQMD"}, {"formula": "Y3RhGa5", "space_group": "P-62m", "share_of_atoms": 0.141, "formation_energy_eV_per_atom": -0.841, "structure_is_by_analogy": true}, {"formula": "YRhGa", "space_group": "Pnma", "share_of_atoms": 0.047, "formation_energy_eV_per_atom": -0.943, "structure_is_from": "the Materials Project"}], "energy_above_that_mixture_meV_per_atom": 18}, "structure": {"cell": {"a": 6.724, "b": 4.152, "c": 10.139}, "sites": [["Y", "2a", 0, 0, 0], ["Y", "2b", 0.5, 0, 0.1453], ["Ni", "2a", 0, 0, 0.2825], ["Rh", "2b", 0.5, 0, 0.8626], ["Ga", "4c", 0.1882, 0, 0.7154], ["Ga", "4c", 0.2977, 0, 0.4273]], "relaxed_in": "r²SCAN", "before_relaxation": {"source": "a calculated one from the Open Quantum Materials Database", "space_group": "Amm2", "cell": {"a": 6.764, "b": 4.225, "c": 10.035}, "sites": [["Y", "2a", 0, 0, 0], ["Y", "2b", 0.5, 0, 0.1532], ["Ni", "2a", 0, 0, 0.2853], ["Rh", "2b", 0.5, 0, 0.8684], ["Ga", "4c", 0.1892, 0, 0.7142], ["Ga", "4c", 0.2975, 0, 0.4373]]}}, "notes_on_the_results": {"notes": ["The YNiGa₂ in the mixture lies 14 meV per atom below a measured form, which is in space group Cmcm (COD 1523101).", "No lower state came from starting with parallel spins."]}, "run_times": {"relaxation_and_ground_state": ["The learned potential PET-OMat, first guess at the structure, which DFT may not use (8 atoms): 8 s on 4 vCPUs (AMD EPYC).", "r²SCAN single point, 5 runs (8 atoms): from 16 s (240 k-points, light settings) to 28 s (600 k-points) on 4 vCPUs (AMD EPYC), summing to 1.9 min.", "r²SCAN relaxation (8 atoms, 300 k-points, 7 steps): 15 s on 16 vCPUs (AMD EPYC).", "r²SCAN single point with band energies (8 atoms, 320 k-points, bands at 261 k-points): 26 s on 16 vCPUs (AMD EPYC).", "Together these used 19 vCPU-minutes."]}}